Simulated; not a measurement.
{"formula": "LaAg", "space_group": "Pm-3m", "property": "the elastic constants, and the bulk, shear and Young's moduli", "method": {"name": "small strains, starting from the crystal as relaxed in vdW-DF2", "program": "VASP 6.6.1", "run_in": "vdW-DF2", "as_run": ["VASP strained the relaxed crystal, in vdW-DF2."], "in_general": "The cell is strained slightly along each independent direction, its atoms are relaxed, and the elastic constants are read from the stresses, in the ground state's own method and magnetic order. The moduli are Hill's means for a dense polycrystal at 0 K. They say how a perfect crystal gives at first, and nothing of when it yields or breaks. Our DFT code, VASP or ABINIT gives the forces and stresses, and our own scripts fit the constants to them. Outside our DFT code they also relax the atoms, and they correct VASP's stress for its cutoff."}, "notes": ["VASP strained the relaxed crystal, in vdW-DF2."], "structure": {"cell": {"a": 3.942}, "sites": [["La", "1a", 0, 0, 0], ["Ag", "1b", 0.5, 0.5, 0.5]], "relaxed_in": "vdW-DF2", "starting_structure": "a calculated one from the Materials Project"}, "values": {"bulk_modulus_in_GPa": 45, "shear_modulus_in_GPa": 14, "Young's_modulus_in_GPa": 37}, "notes_on_the_results": {"notes": ["Elastic constants in GPa (atoms relaxed under strains of about 2%): C₁₁ = 58.2, C₁₂ = 38.9, C₄₄ = 17.4.", "A polycrystal, by Hill's mean: bulk modulus 45.3 GPa, shear modulus 13.7 GPa, Young's modulus 37.4 GPa, Poisson's ratio 0.36."]}, "run_times": {"this_calculation": ["The learned potential PET-OMat, finite-difference Hessian to precondition DFT's relaxation, 2 runs (2 atoms): 1 s each on 4 vCPUs (Intel Xeon).", "VASP, vdW-DF2 relaxation in a fixed cell for the elastic constants, 2 runs (2 atoms, 21×21×21 k-mesh, 1 step): 3.7 to 3.9 min each on 16 vCPUs.", "Together these used 2.0 vCPU-hours."]}}